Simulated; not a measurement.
{"formula": "IrSbS", "space_group": "Pbca", "property": "point defect", "of": {"defect": "Br on S's site"}, "method": {"name": "HSE06 supercell at one k-point, with the atoms held where r²SCAN left them after a search in PBEsol, and corrected for its size", "program": "VASP 6.6.1, with our DFT code for the band gap and the permittivities, our DFT code for the step to the valence-band top, and pydefect 0.10.1 for the correction", "known_error": "Twenty donors' levels were 0.13 eV from measured ones on average, but the eight deeper than 0.1 eV were 0.3 off and the worst 1.2. Any check of this hybrid's levels against measurement, here or in the notes, used r²SCAN's step from the supercell's highest filled level to the valence-band top. None was repeated with the hybrid's own step, which is used here. That step is calculated in our DFT code, and is taken to be the same in VASP."}, "notes": ["Charges from +1 to −1 were calculated, in a supercell of 96 atoms whose images lie 12.3 Å apart. There, at one mean-value k-point, away from Γ, VASP relaxed ten defect structures with PBEsol, and then, with r²SCAN, the best at each charge that the defect held. A relaxation stops, often at its first step in the second functional, once it is predicted to gain under 4 meV more in the first or 8 meV in the second, and that gain is counted. One that runs out of steps may have up to 50 meV left. The size correction (after Kumagai and Oba) uses a static permittivity of 17.3 to 19.3 by axis.", "Only the nearest neighbours are listed, so longer bonds may be left out.", "The remaining notes are on the crystal's structure and ground state.", "The gap in r²SCAN is typically 20 to 30% too narrow, by our tests."], "caution": "Some of these results are doubtful; see the notes after them.", "values": {"host_band_gap_eV": 2.08, "stable_charges": [1, 0], "further_charges_may_be_stable": true, "transition_levels": [{"charges": "+1/0", "above_valence_band_eV": null, "below_conduction_band_eV": null}]}, "structure": {"cell": {"a": 6.074, "b": 6.159, "c": 12.189}, "sites": [["Ir", "8c", 0.0102, 0.1755, 0.1202], ["Sb", "8c", 0.118, 0.061, 0.3203], ["S", "8c", 0.1226, 0.6905, 0.5675]], "relaxed_in": "r²SCAN", "starting_structure": "a guess, made by putting other elements into another crystal's structure, and relaxing or resizing it with learned potentials"}, "ground_state": {"method": "r²SCAN", "program": "our DFT code", "energy_above_hull_meV_per_atom": 0, "magnetic_order": "none"}, "notes_on_the_results": {"notes": ["VASP then ran HSE06 on three of the defect's structures and on the perfect cell, with the atoms held. Those are the states that were stable in r²SCAN or might become so, and the hybrid hasn't tested any other charge. The valence-band top is the perfect cell's highest level, moved by HSE06's own step from its k-point to the true top, and the gap of 2.1 eV is HSE06's by our DFT code. These values leave out spin–orbit coupling, which hardly changes the ground state's gap. The step from the perfect cell's highest filled level to the valence-band top is 0.06 eV, by two HSE06 runs in our DFT code on r²SCAN's structures: the perfect supercell at its one k-point, and the crystal's own cell on a k-mesh. Having only one k-point shifts that level, usually downwards through the exact exchange, and counting the step from it cancels that error.", "A carrier is widely spread in the hybrid. In so small a cell its exchange with itself and the size correction then make its level too deep, so that isn't settled.", "A charge of −1 isn't counted, since its last carriers are probably the band's own, which only so small a cell holds near the defect.", "As the Fermi level rises through the gap, the defect's charge seems to go from +1 to 0, then −1. (+1/0) isn't settled, and came out 1.83 eV above the valence-band top and 0.25 eV below the conduction-band bottom. (0/−1) isn't settled, and came out 2.04 eV above the valence-band top and 0.04 eV below the conduction-band bottom.", "Counting from the valence-band top, the study from r²SCAN's energies, in the same gap, has (+1/0) at 1.97 eV.", "At a charge of +1, it has 3 Ir at 2.55 Å and 1 Sb at 2.70 Å, where S had 3 Ir at 2.43 to 2.46 Å and 1 Sb at 2.52 Å. At a charge of 0, with one unpaired electron and 38% of the atoms' spin on two Ir, it has 3 Ir at 2.54 to 2.60 Å and 1 Sb at 2.69 Å, where S had 3 Ir at 2.43 to 2.46 Å and 1 Sb at 2.52 Å. At a charge of −1, it has 3 Ir at 2.55 to 2.63 Å and 1 Sb at 2.69 Å, where S had 3 Ir at 2.43 to 2.46 Å and 1 Sb at 2.52 Å.", "At a charge of 0 and −1 a carrier has a wide orbital, which in so small a cell gains up to 0.07 eV too much by exchange with itself, so it may be bound that much less.", "This method has missed carriers that trap themselves on low-spin Co in its oxides, so it may miss one on Ir here, and a level near a band edge may in truth be deeper. At a charge of −1 the extra electrons spread widely from each of the search's usual starting structures that settled in PBEsol, whose conduction band lies too low. So four distorted starting structures were relaxed again at a k-point where that band lies 0.15 eV higher. None gave a settled structure with those electrons localised in the gap. A DX centre isn't ruled out.", "Another form of this crystal is 4 meV per atom lower, so this one may be unstable to a distortion that this supercell can't hold."]}, "run_times": {"this_property": ["Our DFT code, r²SCAN single point (24 atoms, 24 k-points): 16 s on 4 vCPUs (AMD EPYC).", "Our DFT code, HSE06 single point with band energies (24 atoms, 75 k-points, bands at 6 k-points): 7.0 min on 32 vCPUs (AMD EPYC).", "Our DFT code, r²SCAN single point with band energies (24 atoms, 75 k-points, bands at 4 k-points): 9 s on 16 vCPUs (AMD EPYC).", "Our DFT code, r²SCAN DFPT Γ-point phonons, permittivity and Born charges with their ground state (24 atoms, 48 k-points, further k-points of its own for the field's response): 2.7 min on 16 vCPUs (AMD EPYC).", "pydefect, finite-size charge corrections, 12 runs: 2 to 3 s each on 4 vCPUs, summing to 25 s.", "Our DFT code, HSE06 single point of the perfect supercell for the step to the valence-band top (96 atoms, 1 k-point): 66 s on 16 vCPUs (Intel Xeon).", "Our DFT code, HSE06 single point with band edges for the step to the valence-band top (24 atoms, 32 k-points): 59 s on 16 vCPUs (Intel Xeon).", "Its runs, timed or not, include those on the perfect crystal, and the semilocal search for the defect's structures."]}}